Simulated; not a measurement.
{"formula": "Sn2GeSi", "space_group": "I-42d", "property": "Pockels effect", "method": {"name": "r²SCAN perturbation theory for χ⁽²⁾, the Raman tensors, the Born charges and the vibrations at Γ, in a clamped cell at 0 K and at low optical frequency", "program": "The DFT code, with our own scripts for combining those by Veithen, Gonze and Ghosez's formula", "known_error": "The error of these figures isn't known, since our tests against measurement counted no such run."}, "notes": ["A direction in square brackets is a lattice vector's.", "If spin–orbit coupling, which this response leaves out, makes the real gap narrower than r²SCAN's is without it, the electrons' response is probably larger, and if it closes or inverts the gap these values don't hold.", "The remaining notes are on the crystal's structure and ground state.", "The ground state's two gaps alone don't show whether spin–orbit coupling has inverted the bands.", "With spin–orbit coupling a gap in r²SCAN is usually too narrow, unless the bands are inverted, so it needn't be nearer the real one than the gap without."], "caution": "Some of these results are doubtful; see the notes after them.", "values": {"largest_r_pm_per_V": null, "largest_n3r_pm_per_V": null, "largest_n3r_over_the_permittivity_along_the_field_pm_per_V": null}, "structure": {"cell": {"a": 6.071, "c": 12.134}, "sites": [["Sn", "8d", 0.2558, 0.25, 0.125], ["Ge", "4a", 0, 0, 0], ["Si", "4b", 0, 0, 0.5]], "relaxed_in": "r²SCAN", "starting_structure": "a calculated one from the Alexandria database"}, "ground_state": {"method": "r²SCAN", "program": "dft", "energy_above_hull_meV_per_atom": 91, "magnetic_order": "none"}, "notes_on_the_results": {"notes": ["This run failed a check, so its figures are only in these notes, as calculated, and aren't given as values. In r²SCAN the least direct gap is only 0.31 eV, under our limit of 0.7 eV, below which a response of third order depends strongly on the gap, and may not be converged.", "The electrons' response keeps r²SCAN's own gap, which is about 0.3 eV on its k-mesh, though a mesh can miss the band edges. The cell is clamped, as above its acoustic resonances, so the part that a piezoelectric strain adds is left out.", "r in pm/V, with its electrons' and its ions' parts in brackets, and x, y and z along a, b and c: r₆₃ = −0.14 (+0.87, −1.01), r₄₁ = −0.09 (+0.87, −0.96), and symmetry gives the rest.", "The largest coefficient for any polarisation of the light and direction of the field is 0.14 pm/V, for light polarised along [110] and a field along c. The clamped permittivity along that field is 18.2.", "Of that coefficient, taken as positive, the electrons give −0.87 pm/V and the ions +1.01. The ions' largest parts come from the vibrations at 339 cm⁻¹ (+0.62 pm/V, with its kinetic energy 82% on Si and 17% on Sn) and 229 cm⁻¹ (+0.39 pm/V, with 62% on Ge and 37% on Sn).", "The electrons' refractive index n at low frequency is 4.211 for light polarised across c and 4.223 along it. A field E changes the refractive index n by −n³rE/2.", "The product n³r reaches 10.5 pm/V, for about the same light and field as r.", "The ratio of n³r to the clamped permittivity along the field reaches 0.58 pm/V, for about the same light and field as r.", "The remaining notes are on the crystal's structure and ground state.", "In r²SCAN, a gap as narrow as this crystal's is often half the real one, or less."]}, "run_times": {"this_property": ["r²SCAN DFPT Raman tensors and χ⁽²⁾ with their ground state (8 atoms, 4×4×4 k-mesh, 9×9×9 k-mesh for the density and further k-points of its own for the field's response): 18 min on 16 vCPUs (AMD EPYC).", "r²SCAN DFPT Γ-point phonons, permittivity and Born charges with their ground state (8 atoms, 200 k-points, further k-points of its own for the field's response): 2.1 min on 16 vCPUs (AMD EPYC).", "Together these used 5.5 vCPU-hours."]}}